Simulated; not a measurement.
{"formula": "Na2Cu2PuSe4", "space_group": "C2/m", "property": "magnetic ground state among collinear orders", "method": {"name": "r²SCAN", "program": "dft", "known_error": "On compounds of Ce, Yb and the actinides in our tests, it told rightly whether a magnet has a net moment or is an antiferromagnet in 29 of 41, and gave moments to 30 of 43 that have no magnetic order."}, "notes": ["The moments are spins alone, and a site's is that within a sphere whose radius is about 0.4 of its atom's shortest bond.", "A label such as Se1 counts that element's sites, in the structure's order.", "The values with spin–orbit coupling rest on a further run, with no atom moved and the spins started along c. All the others leave it out. A small change in an actinide's spin doesn't show that the coupling matters little.", "A partly filled 5f shell has several states in r²SCAN, and a calculation can end in one that is up to 0.1 eV per atom above the lowest, with another gap and another ranking of the magnetic orders.", "The moments on plutonium are the spins alone, without the orbital moment, which opposes the spin and is usually as large or larger. The real moments on plutonium, and their order, may be quite different, or they may vanish. With five 5f electrons plutonium's real moment is about 1 μB at most, and with six it is zero, so a larger spin here doesn't mean a larger real moment.", "r²SCAN puts the filled 5f levels of plutonium too high and the empty ones too low, which can close a gap.", "r²SCAN can give a metal moments that are too large, or that the real one lacks, and can choose the wrong order."], "caution": "Some of these results are doubtful; see the notes after them.", "structure": {"cell": {"a": 14.504, "b": 3.98, "c": 7.535, "beta": 112.41}, "sites": [["Na", "4i", 0.1324, 0, 0.5617], ["Cu", "4i", 0.3135, 0, 0.0021], ["Pu", "2a", 0, 0, 0], ["Se", "4i", 0.211, 0, 0.2071], ["Se", "4i", 0.4819, 0, 0.2533]], "relaxed_in": "r²SCAN", "starting_structure": "a calculated one from the Open Quantum Materials Database"}, "values": {"magnetic_order": "antiferromagnetic", "kind_of_order_is_decided_in_this_method": true, "net_moment_μB_per_formula_unit": 0.0, "site_moments_μB": {"Cu": [0.05, -0.05], "Pu": [4.4, -4.4], "Se1": [0.04, -0.04], "Se2": [0.08, -0.08]}, "with_spin_orbit": {"sizes_of_spin_moments_μB": {"Pu": 4.15}}, "without_it_on_the_same_k_points": {"sizes_of_spin_moments_μB": {"Pu": 4.41}}, "list_of_orders": [{"order": "the ground state's order (spins opposed in none of the Pu–Pu pairs at 3.98 Å and 2/3 at 7.53 Å)", "energy_meV_per_magnetic_atom": -7.7}, {"order": "spins opposed in none of the Pu–Pu pairs at 3.98 Å and 5/6 at 7.53 Å", "energy_meV_per_magnetic_atom": -7.0}, {"order": "spins opposed in none of the Pu–Pu pairs at 3.98 Å and all at 7.53 Å", "energy_meV_per_magnetic_atom": -6.4}, {"order": "parallel spins", "energy_meV_per_magnetic_atom": 0}, {"order": "spins opposed in all of the Pu–Pu pairs at 3.98 Å and 2/3 at 7.53 Å", "energy_meV_per_magnetic_atom": 25}]}, "ground_state": {"method": "r²SCAN", "program": "dft", "energy_above_hull_meV_per_atom": 0}, "notes_on_the_results": {"notes": ["By their coarse meshes of k-points, the list's energies can be several meV off.", "Spins are parallel out to 3.98 Å, and opposed in 2/3 of the Pu–Pu pairs at 7.53 Å and in none at 7.96 Å. The spins form alternating (100) layers, 6.7 Å apart.", "This is the lowest state found from eight collinear starts. The list's distances and energies, per Pu, are from rougher runs with fewer k-points, on the structure relaxed from parallel spins. With the full k-points, and relaxed only where that promised a gain, this state lies 4.7 meV per Pu below parallel spins. Relaxing this order promised next to no gain, so its structure is the one to which the parallel start relaxed. The list leaves out further states, from +3.7 up."]}}